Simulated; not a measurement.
{"formula": "LaRhF7", "space_group": "P2_1/c", "property": "electric field gradients and quadrupole couplings", "method": {"name": "r²SCAN", "program": "dft", "known_error": "In our tests on 74 crystals, none a known magnet or with a U, 83 quadrupole couplings lay typically 10% from the measured ones, but small ones can be far off, and in four salts with nearly degenerate d orbitals Fe's Mössbauer splittings were mostly 1.6 to 3 times too large."}, "notes": ["The gradients are for atoms at rest. Vzz is the tensor's principal value of largest size. A coupling is the size of eQVzz/h, for the isotope's tabulated quadrupole moment Q (Stone, IAEA, INDC(NDS)-0833, 2021). A site's number counts its element's sites in the structure's order.", "The gradients are those of the magnetic state, whose order, uneven filling of the orbitals or slight distortion can give a site a gradient or an asymmetry that the structure's symmetry forbids. Where it makes a site's atoms differ, the largest is given. An NQR line leaves out the hyperfine field of that order, which would split it.", "The remaining notes are on the crystal's structure and ground state.", "r²SCAN can choose the wrong magnetic order, or give one to a crystal that really has none."], "caution": "The crystal's structure or ground state is in some doubt; see the notes after the results.", "values": {"sites": {"La": {"Vzz_1e21_V_per_m2": -10.6, "asymmetry": 0.59, "Vzz_axis": "at 54° to its shortest bond (to F)", "isotope": "139La", "quadrupole_coupling_size_MHz": 52.6, "highest_NQR_line_MHz": 10.8}, "Rh": {"Vzz_1e21_V_per_m2": -24.9, "asymmetry": 0.02}, "F1": {"Vzz_1e21_V_per_m2": 17.1, "asymmetry": 0.42}, "F2": {"Vzz_1e21_V_per_m2": 3.62, "asymmetry": 0.65}, "F3": {"Vzz_1e21_V_per_m2": 17.9, "asymmetry": 0.01}, "F4": {"Vzz_1e21_V_per_m2": 17.0, "asymmetry": 0.38}, "F5": {"Vzz_1e21_V_per_m2": 16.8, "asymmetry": 0.34}, "F6": {"Vzz_1e21_V_per_m2": 19.0, "asymmetry": 0.06}, "F7": {"Vzz_1e21_V_per_m2": 17.2, "asymmetry": 0.4}}}, "structure": {"cell": {"a": 9.253, "b": 5.559, "c": 12.476, "beta": 118.54}, "sites": [["La", "4e", 0.1912, 0.246, 0.2663], ["Rh", "4e", 0.2727, 0.7452, 0.0429], ["F", "4e", 0.0403, 0.7421, 0.9522], ["F", "4e", 0.04, 0.6075, 0.7313], ["F", "4e", 0.2585, 0.5587, 0.1696], ["F", "4e", 0.2689, 0.0299, 0.125], ["F", "4e", 0.2809, 0.0431, 0.4638], ["F", "4e", 0.29, 0.5647, 0.4185], ["F", "4e", 0.4944, 0.2335, 0.3647]], "relaxed_in": "r²SCAN", "starting_structure": "a guess, made by putting other elements into another crystal's structure, and relaxing or resizing it with learned potentials"}, "ground_state": {"method": "r²SCAN", "program": "dft", "energy_above_hull_meV_per_atom": 0, "magnetic_order": "antiferromagnetic"}, "notes_on_the_results": {"notes": ["The remaining notes are on the crystal's structure and ground state.", "Without a U, the gap in r²SCAN of a compound with moments on an open d shell can be several times too narrow.", "The ground state leaves out spin–orbit coupling, which is strong on Rh, and can change or remove the moments, and with them the order and any gap."]}, "run_times": {"this_property": ["r²SCAN single point with electric field gradients (36 atoms, 72 k-points, spin-polarised): 1.8 min on 16 vCPUs (AMD EPYC)."]}}